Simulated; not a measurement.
{"formula": "Y2ScInN", "space_group": "P4/mmm", "property": "electric field gradients and quadrupole couplings", "method": {"name": "r²SCAN", "program": "dft", "known_error": "In our tests on 74 crystals, 83 quadrupole couplings of various elements lay typically 10% from the measured ones, and within 25% four times in five, though small ones can be far off."}, "notes": ["The gradients are for atoms at rest. Vzz is the tensor's principal value of largest size. A coupling is the size of eQVzz/h, for the isotope's tabulated quadrupole moment Q (Stone, IAEA, INDC(NDS)-0833, 2021).", "Spin–orbit coupling is left out, which can move the gradients at and beside In. In our tests it moved some heavy elements' by next to nothing, and Bi's in Bi₂Se₃ by over half."], "caution": "Some of these results are doubtful; see the notes after them.", "values": {"sites": {"Y": {"Vzz_1e21_V_per_m2": -13.4, "asymmetry": 0.01}, "Sc": {"Vzz_1e21_V_per_m2": -8.57, "asymmetry": 0.0, "isotope": "45Sc", "quadrupole_coupling_size_MHz": 45.6, "highest_NQR_line_MHz": 9.77}, "In": {"Vzz_1e21_V_per_m2": -4.64, "asymmetry": 0.0, "Vzz_axis": "along c", "isotope": "115In", "quadrupole_coupling_size_MHz": 86.5, "highest_NQR_line_MHz": 14.4}, "N": {"Vzz_1e21_V_per_m2": 0.29, "asymmetry": 0.0, "isotope": "14N", "quadrupole_coupling_size_MHz": 0.143, "highest_NQR_line_MHz": 0.107}}}, "structure": {"cell": {"a": 4.802, "c": 4.503}, "sites": [["Y", "2e", 0, 0.5, 0.5], ["Sc", "1a", 0, 0, 0], ["In", "1c", 0.5, 0.5, 0], ["N", "1b", 0, 0, 0.5]], "relaxed_in": "r²SCAN", "starting_structure": "a calculated one from the Alexandria database"}, "ground_state": {"method": "r²SCAN", "program": "dft", "energy_above_hull_meV_per_atom": 23, "magnetic_order": "none"}, "notes_on_the_results": {"notes": ["By Löwdin's projections, In's p orbital along the axis of Vzz holds 0.94 electrons, and the two across it 0.94 each on average. These counts move charge from anions to cations, so they compare only between sites with like neighbours, and to about 0.03 electron. In our tests an imbalance of under 0.2 electron followed the gradient poorly.", "At Y, Sc and N, a coarser mesh of k-points may change the gradient by up to a quarter, or by 0.04 × 10²¹ V/m² where it is small."]}, "run_times": {"this_property": ["r²SCAN single point with electric field gradients, 2 runs (5 atoms): 15 s (1,764 k-points) and 22 s (3,744 k-points) on 4 vCPUs (AMD EPYC).", "r²SCAN single point (5 atoms, 800 k-points): 11 s on 4 vCPUs (AMD EPYC).", "Together these used 3.2 vCPU-minutes."]}}